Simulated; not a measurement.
{"formula": "C38H20N4O2", "space_group": "P-1", "property": "refractive index and optical absorption", "method": {"name": "r²SCAN+rVV10 by independent particles, moved to HSE06's gap, without excitons, local fields, phonons or spin–orbit coupling", "program": "dft", "known_error": "In our tests on three crystals of molecules or rare-gas atoms the refractive index was 6 to 9% too high, partly because their relaxed cells are denser than the measured ones."}, "notes": ["Local fields, which are strong in a molecule or a molecular ion, would lower the index most along its bonds, and can halve the birefringence, though they hardly changed a carbonate's.", "The onsets rest on HSE06's gap, which is too narrow in such crystals, and leave out excitons, which lower a real edge and so take back much of that error, or reverse it. In our two tests, that gap lay 0.3 and 0.4 eV above the measured edge of absorption.", "Coordinates of k are in the reciprocal axes of the conventional cell."], "caution": "The crystal's structure or ground state is in some doubt; see the notes after the results.", "values": {"refractive_index_at_long_wavelengths": 2.26, "electronic_permittivity": 5.27, "refractive_index_at_589_nm": 1.56, "refractive_index_at_589_nm_by_polarisation": {"at 46° from c": 0.83, "at 18° from a": 1.37, "at 25° from b": 2.48}, "birefringence_at_long_wavelengths": 0.987, "birefringence_at_589_nm": 1.649, "abbe_number": null, "onset_of_direct_absorption_at_1_per_μm_eV": 1.31, "onset_above_band_gap_eV": 0.02, "onset_of_direct_absorption_at_10_per_μm_eV": 1.4, "direct_absorption_at_589_nm_per_μm": 38, "efficiency_of_an_ideal_solar_cell_0.5_μm_thick_by_direct_absorption_percent": 23.9}, "structure": {"cell": {"a": 7.051, "b": 9.464, "c": 10.428, "alpha": 111.11, "beta": 104.93, "gamma": 91.24}, "sites": [["C", "2i", 0.0165, 0.0859, 0.3029], ["C", "2i", 0.0425, 0.3476, 0.4726], ["C", "2i", 0.0648, 0.6116, 0.6415], ["C", "2i", 0.0843, 0.195, 0.445], ["C", "2i", 0.0864, 0.8742, 0.8071], ["C", "2i", 0.1077, 0.4594, 0.6141], ["C", "2i", 0.1298, 0.723, 0.7827], ["C", "2i", 0.1926, 0.1582, 0.5615], ["C", "2i", 0.2136, 0.4187, 0.7284], ["C", "2i", 0.234, 0.6792, 0.8953], ["C", "2i", 0.2378, 0.7016, 0.2757], ["C", "2i", 0.2544, 0.2657, 0.6982], ["C", "2i", 0.2632, 0.2694, 0.0985], ["C", "2i", 0.2724, 0.5316, 0.8691], ["C", "2i", 0.3796, 0.2618, 0.2277], ["C", "2i", 0.3927, 0.5348, 0.3831], ["C", "2i", 0.4305, 0.1143, 0.2143], ["C", "2i", 0.4394, 0.3806, 0.3621], ["C", "2i", 0.452, 0.6477, 0.5165], ["H", "2i", 0.046, 0.9688, 0.2809], ["H", "2i", 0.137, 0.9595, 0.9152], ["H", "2i", 0.1406, 0.686, 0.1708], ["H", "2i", 0.1577, 0.7436, 0.356], ["H", "2i", 0.2249, 0.0417, 0.5409], ["H", "2i", 0.282, 0.7651, 1.0033], ["H", "2i", 0.3333, 0.2339, 0.7855], ["H", "2i", 0.3463, 0.4982, 0.9566], ["H", "2i", 0.3704, 0.7804, 0.3027], ["H", "2i", 0.4185, 0.7625, 0.5316], ["O", "2i", 0.2907, 0.5531, 0.265], ["N", "2i", 0.1646, 0.2601, 0.9873], ["N", "2i", 0.4735, 0.9943, 0.2056]], "relaxed_in": "r²SCAN+rVV10", "starting_structure": "a measured one from the Crystallography Open Database"}, "ground_state": {"method": "r²SCAN+rVV10", "program": "dft", "energy_above_hull_meV_per_atom": 250, "magnetic_order": "none"}, "notes_on_the_results": {"notes": ["Every transition is moved up by 0.38 eV, which makes the least direct gap 1.31 eV, as in HSE06. The band gap in HSE06 is 1.29 eV, and without phonons nothing is absorbed between the two.", "The transition across r²SCAN+rVV10's least direct gap, at the zone-boundary point k = (0, 0.5, −0.5), is weak: its Kane energy 2|p|²/m is 0.08 eV, as a mean over polarisations. The first transition at that point whose mean Kane energy is 1 eV or more lies 0.68 eV higher. But absorption is strong just above that gap, so the transition across the least direct gap doesn't describe the edge.", "Some polarisation reaches 1 per μm at 1.31 eV, and each has done so by 2.96 eV. But they don't all reach it at once until 3.88 eV.", "Up to 8 eV, the mean ε₂, smoothed by 0.1 eV, has 8 peaks, of which the lowest in energy and the most prominent are 2.0 at 1.4 eV, 11 at 2.0 eV, 15 at 3.4 eV and 4.6 at 5.6 eV.", "Light of 589 nm lies above the direct gap, so the index there is the real part of a complex one, which we haven't tested and which can change fast with the wavelength. The mean index doesn't rise from 656 nm to 486, where it is 3.13 and 1.94, so it has no Abbe number.", "The mean indices, the absorption, its onsets and the efficiency are from n and k averaged over the three principal polarisations, whose permittivities are the eigenvalues of the complex tensor. The electronic permittivity is the mean of those eigenvalues in the static limit, and so needn't be the mean index squared. At 589 nm the three polarisations have indices of 0.83, 1.37 and 2.48, and coefficients 4πk/λ of 114, 0.13 and 0.15 per μm. The onsets that are given for single polarisations are for linear ones, which needn't be these. Where the polarisations differ much, a real film or powder can be far from their mean, depending on its grains' size and orientation. For the first polarisation, ε₁ is negative, and a flat face would reflect 90% of the light, so the coefficient says how fast light dies away inside the crystal, and not how much of a beam is absorbed. Strong transitions at lower photon energies push at least one polarisation's ε₁ near or below zero there. Local fields and those transitions' lifetimes would move and weaken that resonance, so the values at this wavelength are only rough.", "Sunlight (AM1.5G) offers 36.1 mA/cm² above the band gap of 1.29 eV, of which a film 500 nm thick on a mirror, with no reflection at its front, absorbs 26.4. With only the radiative loss of a perfect absorber with that gap, a film's efficiency would be 23.9%.", "At photon energies where a polarisation has a negative ε₁ and an ε₂ under 0.05, it reflects light and hardly absorbs it, so its k counts as zero in the absorption, the onsets and the efficiency. That holds for a uniform film, and for these smeared lines, which have no far tails. Lines with tails could absorb much of that light, and so could a film of very fine grains, unless all three ε₁ are negative. Counting that k would raise the efficiency from 23.9 to 25.5%. Part of the solar current comes from photon energies at which a polarisation has a negative ε₁, and a flat face would reflect over 90% of its light. Leaving those k out would lower the efficiency from 23.9 to 20.9%.", "The remaining notes are on the crystal's structure and ground state.", "In our tests on crystals of molecules, so narrow a gap in r²SCAN+rVV10 was typically 25 to 40% narrower than HSE06's, which may itself be too narrow."]}, "run_times": {"this_property": ["HSE06 single point with band energies (64 atoms, 16 k-points, bands at 4 k-points): 29 s on 32 vCPUs (AMD EPYC).", "r²SCAN+rVV10 single point with independent-particle optics (64 atoms, 60 k-points, 254 bands, k·p interpolation between the k-points): 69 s on 16 vCPUs (AMD EPYC).", "r²SCAN+rVV10 single point with independent-particle optics (64 atoms, 60 k-points, 1 k-point for the optics, 76 empty bands): 50 s on 16 vCPUs (AMD EPYC).", "Together these used 47 vCPU-minutes."]}}